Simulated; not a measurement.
{"material": "amorphous SiO₂/largely crystalline HfO₂ with an oxide layer of 75% Y and 25% Lu", "family": "dipole layers between amorphous silica and largely crystalline hafnia", "design": {"dopant": "Y", "codopant": "Lu", "share": 25}, "added_cations_1e14_per_cm2": {"Lu": 1.81, "Y": 5.44}, "method": "Learned potentials made this structure. NEP89 quenched the two films, and PET-MAD relaxed them, and then, with every mass set to 25 u, melted the middle of the stack at 5000 K, held it at 3200 K for 4.5 ps, cooled it to 1400 K in 9 ps and then to 100 K, and relaxed it. r²SCAN at 500 eV (PAW, Γ point, dipole correction) then relaxed it for up to 12 steps, towards 0.12 eV/Å. Atoms tagged 0 stayed where the potentials put them, and those tagged 2 moved as one body. The undoped stacks' and crystalline oxides' values were calculated beforehand in the DFT code, with the same PAW files. A threshold shift is the vacuum step of a blank, which is the same stack with a layer of HfO₂, less this stack's.", "check_against_measurements": "This method missed its check: for six elements, differences between mean shifts were 0.32 V off, where 0.25 was allowed and predicting no change gives 0.44. That supports a large change's direction, and not its size. The other quantities are unchecked. No measured shift was compared for Lu. Measured with Y alone, in other stacks: −0.14 V for 0.1 nm of its oxide, and −0.22 V for 0.7 nm (Zheng et al., IEEE Transactions on Electron Devices, 2022).", "limits": "There is no silicon channel, gate metal or fixed charge, and the layer was put at the interface by hand. The potentials have no explicit long-range electrostatics. PET-MAD's energies favour large dipoles more than r²SCAN's do, so it probably exaggerates differences between layers. The slab's free faces can set its gap. The melt's height is fixed by an assumed volume for each oxide, which the added thickness mostly repeats.", "note": "This is one small glass. Its step scatters from glass to glass by 0.6 to 1.2 V, depending on the layer, so only the mean of many is a prediction. A state's shares are as the DFT code divides it among the atoms, and another division would give other shares.", "zero_of_the_shifts": "The blank only adds HfO₂ to HfO₂, which should shift nothing, yet its vacuum step lies 0.26 ± 0.05 V from that of the stack with no layer, for an unknown cause. So the zero of these shifts is unsure by about that much, and those from the blank were mostly more negative than the measured ones.", "threshold_shift_of_all_cells_V": {"mean": -0.288, "standard_error": 0.077, "cells": 128, "mean_from_the_stack_with_no_layer": -0.024}, "r2SCAN": {"vacuum_step_hafnia_less_silica_eV": -1.401, "slab_gap_eV": 4.147, "highest_filled_state_shares": {"Si": 0.0, "O": 0.95, "Hf": 0.05, "Y": 0.0, "Lu": 0.0}, "lowest_empty_state_shares": {"Si": 0.01, "O": 0.43, "Hf": 0.39, "Y": 0.14, "Lu": 0.04}, "threshold_shift_V": -0.681, "largest_force_left_eV_per_angstrom": 0.093, "dopants": {"Lu": {"effective_coordination_number": 5.95, "oxygen_bond_angstrom": 2.258, "share_of_its_oxygens_on_Si": 0.25, "share_of_its_oxygens_on_Hf": 0.75}, "Y": {"effective_coordination_number": 5.58, "oxygen_bond_angstrom": 2.283, "share_of_its_oxygens_on_Si": 0.61, "share_of_its_oxygens_on_Hf": 0.58}}, "Si_O_Si_bridges": 38, "oxygens_on_one_Si": 20, "O_O_bonds": 0}, "structure_from_the_learned_potentials": {"cell_angstrom": [10.5, 10.5, 29.0], "elements": "Si Si Si O O Si O Si O O O O O Si O Si O Si O O O Si O O Si O O O O O Si Si Si O Si Si O Si O O O O Si O Si O O O O O Si Si O O O Si Si O O O Si O O Si O O O O O O O O Hf O O O Hf O O O O O O O O O O O Hf Hf O O O O Hf O Hf Hf Hf Hf Hf O O O O Hf O Hf O Hf Hf O O O O Hf O O Hf O Hf Hf Hf O O Hf Hf O Hf Hf O O O O Hf O O O O O O O O O Y Y O Y Y O O Y O O O O Lu Lu O O O O O Y", "tags": "10000010011110101010001000001111110011000001101000111111111011110110100012221221221222211111122111212121121212221121112221122111221221211122122111111111111111111111", "positions_angstrom": [[4.444, 6.289, 14.918], [4.351, 6.326, 8.877], [2.448, 8.462, 8.029], [2.838, 4.144, 6.188], [7.627, 9.33, 5.331], [5.653, 1.527, 7.778], [5.2, 0.686, 9.064], [7.677, 0.293, 6.025], [6.146, 0.677, 6.459], [6.722, 7.11, 12.211], [8.339, 8.422, 13.664], [3.87, 6.342, 10.416], [0.925, 4.878, 12.858], [7.079, 5.138, 6.131], [7.449, 9.532, 11.347], [1.261, 4.443, 6.438], [2.107, 3.986, 10.413], [0.442, 7.311, 6.379], [3.87, 9.84, 11.029], [1.574, 8.473, 6.645], [0.241, 3.421, 5.637], [9.214, 2.897, 5.954], [9.537, 4.432, 15.641], [8.537, 1.519, 5.294], [8.112, 7.9, 5.961], [5.745, 7.101, 8.719], [7.882, 7.853, 7.582], [10.353, 6.924, 7.83], [10.075, 3.968, 10.637], [9.9, 10.081, 11.907], [0.112, 7.561, 9.318], [8.912, 9.933, 10.658], [7.59, 5.943, 11.477], [0.644, 6.188, 10.11], [7.291, 6.694, 8.571], [4.309, 4.074, 6.867], [1.293, 10.216, 13.82], [7.029, 8.674, 12.691], [3.362, 9.729, 8.376], [4.557, 2.524, 7.179], [8.149, 4.062, 5.569], [8.451, 0.153, 7.443], [8.473, 1.536, 8.311], [9.457, 8.558, 9.877], [3.798, 0.145, 9.653], [7.405, 5.312, 7.723], [1.421, 8.484, 9.278], [3.285, 7.091, 7.943], [7.002, 2.208, 8.381], [9.685, 7.836, 5.526], [1.699, 1.305, 13.672], [10.024, 4.397, 12.253], [8.008, 6.402, 9.98], [1.697, 1.936, 12.172], [9.34, 3.241, 13.172], [8.661, 3.379, 14.67], [2.733, 2.601, 11.079], [8.874, 0.822, 9.767], [1.045, 2.214, 14.776], [4.376, 4.826, 8.302], [4.362, 1.674, 14.992], [6.784, 4.565, 11.493], [3.338, 0.969, 13.903], [0.769, 4.587, 9.673], [0.984, 4.418, 8.058], [4.077, 3.139, 11.812], [5.747, 9.21, 13.566], [9.368, 2.627, 7.551], [8.539, 1.956, 15.415], [7.318, 6.586, 5.396], [1.026, 5.926, 5.801], [5.529, 4.662, 5.941], [8.695, 1.208, 17.28], [3.846, 6.523, 21.883], [6.333, 1.276, 23.642], [3.846, 10.022, 21.885], [6.744, 3.049, 19.471], [6.375, 6.523, 21.685], [1.128, 6.519, 21.706], [5.288, 4.773, 20.0], [6.332, 4.774, 23.64], [3.534, 1.269, 23.703], [5.284, 1.341, 20.008], [8.773, 8.271, 23.706], [1.088, 4.769, 23.662], [6.333, 8.279, 23.635], [9.102, 3.016, 21.891], [0.103, 2.856, 17.777], [6.519, 10.032, 19.619], [3.952, 8.108, 18.615], [5.307, 8.208, 20.153], [2.22, 0.994, 19.013], [0.766, 5.586, 17.431], [6.375, 10.03, 21.681], [2.385, 6.52, 23.286], [3.5, 2.604, 16.001], [1.106, 6.705, 19.423], [9.348, 4.703, 17.902], [10.22, 1.268, 22.186], [0.007, 8.775, 13.278], [7.626, 10.021, 23.27], [7.327, 4.324, 14.354], [1.13, 10.021, 21.705], [5.147, 9.822, 18.199], [0.137, 4.788, 19.83], [2.384, 3.018, 23.286], [4.89, 0.531, 15.985], [10.217, 4.768, 22.188], [7.889, 4.926, 19.503], [7.626, 6.52, 23.273], [2.384, 10.02, 23.286], [9.102, 10.019, 21.889], [8.492, 6.454, 17.192], [2.994, 6.262, 18.939], [6.377, 3.019, 21.683], [1.144, 2.763, 19.507], [10.286, 8.225, 20.073], [7.696, 9.879, 16.83], [7.625, 3.017, 23.272], [3.533, 8.27, 23.702], [4.964, 4.772, 22.166], [4.268, 4.851, 18.146], [6.728, 6.565, 19.627], [1.13, 3.014, 21.704], [3.848, 3.021, 21.887], [5.629, 3.809, 12.917], [0.91, 9.976, 19.475], [5.441, 3.191, 17.977], [4.963, 8.274, 22.164], [4.965, 1.272, 22.166], [10.392, 7.638, 15.021], [1.089, 8.271, 23.663], [8.772, 4.767, 23.704], [2.723, 3.536, 18.413], [10.218, 8.27, 22.188], [7.666, 1.097, 19.119], [10.446, 1.254, 20.143], [0.843, 8.125, 17.88], [1.089, 1.272, 23.663], [8.775, 1.267, 23.704], [10.116, 10.429, 17.896], [9.103, 6.52, 21.894], [3.532, 4.772, 23.701], [5.451, 6.602, 18.091], [3.437, 9.29, 12.976], [1.531, 3.656, 16.238], [8.981, 5.738, 12.368], [8.281, 6.378, 14.92], [2.593, 6.01, 12.076], [2.906, 1.51, 9.898], [5.898, 6.919, 15.289], [4.111, 1.411, 17.999], [5.563, 2.285, 14.15], [7.691, 8.343, 19.299], [3.591, 5.533, 16.163], [8.076, 3.126, 17.842], [5.761, 9.134, 15.993], [9.152, 8.476, 17.722], [1.558, 7.943, 12.404], [2.429, 8.618, 19.764], [4.48, 5.203, 13.674], [3.623, 8.383, 16.674], [3.343, 7.304, 14.216], [1.743, 7.233, 16.124]]}, "structure_after_r2SCAN": {"cell_angstrom": [10.5, 10.5, 29.0], "elements": "Si Si Si O O Si O Si O O O O O Si O Si O Si O O O Si O O Si O O O O O Si Si Si O Si Si O Si O O O O Si O Si O O O O O Si Si O O O Si Si O O O Si O O Si O O O O O O O O Hf O O O Hf O O O O O O O O O O O Hf Hf O O O O Hf O Hf Hf Hf Hf Hf O O O O Hf O Hf O Hf Hf O O O O Hf O O Hf O Hf Hf Hf O O Hf Hf O Hf Hf O O O O Hf O O O O O O O O O Y Y O Y Y O O Y O O O O Lu Lu O O O O O Y", "tags": "10000010011110101010001000001111110011000001101000111111111011110110100012221221221222211111122111212121121212221121112221122111221221211122122111111111111111111111", "positions_angstrom": [[4.599, 6.236, 14.535], [4.351, 6.326, 8.877], [2.448, 8.462, 8.029], [2.838, 4.144, 6.188], [7.627, 9.33, 5.331], [5.653, 1.527, 7.778], [5.202, 0.702, 9.071], [7.677, 0.293, 6.025], [6.146, 0.677, 6.459], [6.764, 7.077, 12.036], [8.296, 8.436, 13.537], [3.897, 6.381, 10.408], [0.95, 4.858, 12.837], [7.079, 5.138, 6.131], [7.446, 9.534, 11.195], [1.261, 4.443, 6.438], [2.125, 4.052, 10.364], [0.442, 7.311, 6.379], [3.794, 9.918, 10.968], [1.574, 8.473, 6.645], [0.241, 3.421, 5.637], [9.214, 2.897, 5.954], [9.509, 4.49, 15.338], [8.537, 1.519, 5.294], [8.112, 7.9, 5.961], [5.745, 7.101, 8.719], [7.882, 7.853, 7.582], [10.353, 6.924, 7.83], [10.089, 3.993, 10.562], [9.851, 10.194, 11.896], [0.115, 7.579, 9.308], [8.927, 9.984, 10.612], [7.688, 5.933, 11.35], [0.667, 6.217, 10.108], [7.291, 6.694, 8.571], [4.309, 4.074, 6.867], [1.348, 10.26, 13.707], [7.028, 8.647, 12.5], [3.362, 9.729, 8.376], [4.557, 2.524, 7.179], [8.149, 4.062, 5.569], [8.451, 0.153, 7.443], [8.473, 1.536, 8.311], [9.512, 8.623, 9.865], [3.763, 0.2, 9.59], [7.405, 5.312, 7.723], [1.439, 8.48, 9.283], [3.285, 7.091, 7.943], [7.002, 2.208, 8.381], [9.685, 7.836, 5.526], [1.784, 1.331, 13.501], [10.067, 4.393, 12.175], [8.157, 6.462, 9.899], [1.707, 1.979, 12.012], [9.347, 3.196, 12.968], [8.65, 3.369, 14.444], [2.742, 2.619, 10.915], [8.906, 0.877, 9.753], [1.185, 2.246, 14.62], [4.376, 4.826, 8.302], [4.597, 1.656, 14.534], [6.926, 4.542, 11.204], [3.422, 0.969, 13.608], [0.777, 4.627, 9.638], [0.984, 4.418, 8.058], [4.147, 3.073, 11.542], [5.741, 9.198, 13.329], [9.368, 2.627, 7.551], [8.597, 1.926, 15.126], [7.318, 6.586, 5.396], [1.026, 5.926, 5.801], [5.529, 4.662, 5.941], [9.039, 1.256, 16.962], [4.223, 6.599, 21.37], [6.71, 1.353, 23.13], [4.223, 10.099, 21.372], [7.054, 3.101, 19.029], [6.753, 6.6, 21.173], [1.506, 6.595, 21.194], [5.619, 4.836, 19.513], [6.71, 4.851, 23.127], [3.911, 1.346, 23.19], [5.624, 1.425, 19.499], [9.15, 8.347, 23.193], [1.465, 4.846, 23.15], [6.71, 8.356, 23.123], [9.48, 3.092, 21.378], [0.423, 2.965, 17.355], [6.895, 10.055, 19.091], [4.272, 8.152, 18.156], [5.68, 8.255, 19.634], [2.57, 1.058, 18.525], [0.991, 5.709, 16.966], [6.752, 10.106, 21.169], [2.762, 6.596, 22.773], [3.854, 2.719, 15.492], [1.455, 6.772, 18.987], [9.624, 4.749, 17.564], [10.598, 1.344, 21.673], [-0.052, 8.892, 13.249], [8.003, 10.098, 22.758], [7.294, 4.275, 14.114], [1.507, 10.098, 21.192], [5.436, 9.874, 17.74], [0.488, 4.859, 19.383], [2.762, 3.095, 22.773], [5.108, 0.542, 15.56], [10.595, 4.844, 21.676], [8.224, 4.944, 19.167], [8.003, 6.597, 22.76], [2.762, 10.097, 22.774], [9.48, 10.095, 21.376], [8.591, 6.483, 16.996], [3.315, 6.304, 18.486], [6.755, 3.096, 21.17], [1.497, 2.808, 19.04], [10.649, 8.292, 19.58], [7.963, 9.957, 16.558], [8.003, 3.094, 22.759], [3.91, 8.346, 23.189], [5.341, 4.849, 21.654], [4.617, 4.908, 17.714], [7.142, 6.653, 19.066], [1.507, 3.091, 21.191], [4.226, 3.098, 21.374], [5.743, 3.74, 12.561], [1.298, 10.024, 18.979], [5.79, 3.271, 17.479], [5.34, 8.35, 21.652], [5.343, 1.349, 21.653], [10.341, 7.892, 15.067], [1.466, 8.348, 23.15], [9.149, 4.844, 23.191], [3.064, 3.587, 17.938], [10.596, 8.347, 21.675], [8.038, 1.168, 18.772], [10.798, 1.308, 19.629], [1.286, 8.262, 17.462], [1.467, 1.348, 23.15], [9.153, 1.343, 23.192], [10.5, 10.468, 17.398], [9.48, 6.596, 21.381], [3.909, 4.848, 23.188], [5.769, 6.666, 17.593], [3.444, 9.291, 12.869], [1.9, 3.78, 15.861], [9.03, 5.746, 12.309], [8.249, 6.321, 14.726], [2.56, 6.033, 11.973], [2.835, 1.549, 9.707], [6.042, 6.872, 14.893], [4.446, 1.496, 17.536], [5.797, 2.077, 13.577], [8.086, 8.422, 18.86], [3.751, 5.556, 15.794], [8.404, 3.172, 17.476], [6.026, 9.177, 15.615], [9.55, 8.513, 17.162], [1.433, 7.918, 12.458], [2.807, 8.66, 19.36], [4.582, 5.108, 13.352], [3.91, 8.426, 16.195], [3.481, 7.227, 13.836], [1.956, 7.32, 15.706]]}, "run_times": ["melt and quench of 2 cells with the learned potential PET-MAD, 64 runs (164 atoms): 2,551 to 5,134 s each on 4 vCPUs (AMD EPYC, Intel Xeon).", "r²SCAN relaxation, 128 runs (164 atoms): 140 to 786 s each on 16 vCPUs (AMD EPYC, Intel Xeon).", "HSE06 single point, 4 runs (164 atoms): 558 to 772 s each on 16 vCPUs (AMD EPYC)."]}